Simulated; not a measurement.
{"formula": "Y4N2Te2Se", "space_group": "C2/m", "property": "refractive index and optical absorption", "method": {"name": "r²SCAN by independent particles, moved to HSE06's gap, without excitons, local fields, phonons or spin–orbit coupling", "program": "dft", "known_error": "In our tests on 54 crystals with direct gaps over 1.2 eV, it missed the refractive index measured below the gap by 3% on average, while Abbe numbers were about a quarter too high, and absorption near the edge was often only half the measured."}, "notes": ["If p, d or f levels of Te form a band edge, spin–orbit coupling mixes them, which can brighten a weak or forbidden transition, though not one that parity forbids, and can shrink the spread between polarisations.", "The onsets share the error of HSE06's gap. In our tests on 150 semiconductors to which it gave 1 to 4 eV, HSE06 missed the measured gap by 0.3 eV on average, and was up to about 1 eV too narrow in ionic ones.", "Coordinates of k are in the reciprocal axes of the conventional cell."], "caution": "Some of these results are doubtful; see the notes after them.", "values": {"refractive_index_at_long_wavelengths": 2.82, "electronic_permittivity": 7.96, "refractive_index_at_589_nm": 2.85, "refractive_index_at_589_nm_by_polarisation": {"along b": 2.43, "at 32° from c": 2.94, "at 16° from a": 3.15}, "birefringence_at_long_wavelengths": 0.231, "birefringence_at_589_nm": 0.716, "abbe_number": null, "onset_of_direct_absorption_at_1_per_μm_eV": 1.14, "onset_above_band_gap_eV": 0.05, "onset_of_direct_absorption_at_10_per_μm_eV": 3.07, "direct_absorption_at_589_nm_per_μm": 4.4, "efficiency_of_an_ideal_solar_cell_0.5_μm_thick_by_direct_absorption_percent": 30.4}, "structure": {"cell": {"a": 15.64, "b": 4.013, "c": 7.263, "beta": 106.5}, "sites": [["Y", "4i", 0.2104, 0, 0.1482], ["Y", "4i", 0.446, 0, 0.2262], ["N", "4i", 0.3233, 0, 0.0119], ["Te", "4i", 0.1344, 0, 0.5374], ["Se", "2a", 0, 0, 0]], "relaxed_in": "r²SCAN", "starting_structure": "a calculated one from the Alexandria database"}, "ground_state": {"method": "r²SCAN", "program": "dft", "energy_above_hull_meV_per_atom": 48, "magnetic_order": "none"}, "notes_on_the_results": {"notes": ["Every transition is moved up by 0.34 eV, which makes the least direct gap 1.14 eV, as in HSE06. The band gap in HSE06 is 1.08 eV, and without phonons nothing is absorbed between the two.", "The transition across r²SCAN's least direct gap, at a point near k = (0.72, 0, 0.4), is weak: its Kane energy 2|p|²/m is 0.65 eV, as a mean over polarisations. The first transition at that point whose mean Kane energy is 1 eV or more lies 2.28 eV higher.", "Some polarisation reaches 1 per μm at 1.14 eV, and at 2.00 eV all of them do, a spread of 0.87 eV. The first polarisation lies along b and the last at 43° from c, 90° apart.", "Up to 8 eV, the mean ε₂, smoothed, has peaks of 1.5 at 1.3 eV, 1.8 at 1.9 eV and 11 at 4.6 eV.", "Light of 589 nm lies above the direct gap, so the index there is the real part of a complex one, which we haven't tested and which can change fast with the wavelength. The mean index rises by 0.1982 from 656 to 486 nm, for an Abbe number of 9.4, which doesn't count, since the crystal absorbs at or near those wavelengths.", "Sunlight (AM1.5G) offers 44.5 mA/cm² above the band gap of 1.08 eV, of which a film 500 nm thick on a mirror, with no reflection at its front, absorbs 41.8 by direct transitions. With only the radiative loss of a perfect absorber with that gap, a film's efficiency would be 30.4%.", "The remaining notes are on the crystal's structure and ground state.", "Without spin–orbit coupling, a narrow gap in r²SCAN of a compound of Sb, Te, Hg or Tl can be too wide as well as too narrow."]}, "run_times": {"this_property": ["HSE06 single point with band energies (9 atoms, 80 k-points, bands at 6 k-points): 32 s on 16 vCPUs (AMD EPYC).", "r²SCAN single point with independent-particle optics, 2 runs (9 atoms, 160 k-points): 22 s (1 k-point for the optics, 34 empty bands) and 8.4 min (61 empty bands) on 4 vCPUs (AMD EPYC).", "Together these used 44 vCPU-minutes."]}}